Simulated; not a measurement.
{"series": "Sr through openings in monolayer 1T-HfS₂", "what_changes": "the opening", "about": "These values are gathered from the members' own records, and the series may have further members that aren't given here. A pair of members is compared in the methods that have both. The methods disagree on it if two put it in opposite orders, each by more than any stated margin, and it's otherwise too close to tell if one is within that margin. Signs are counted likewise. A percentage is null where the mean size is within the margin. Agreement between methods doesn't show that they're right.", "quantities": [{"quantity": "the barrier for one neutral atom to pass through, from where it lands on the upper face (0 where it falls into the opening; a low one can hide a deep trap, as it leaves out the energy to get away), in eV", "methods_and_checks": ["Plane-wave PAW DFT in our DFT code, on a neutral, free-standing sheet. r²SCAN+rVV10 (in TaS₂ and NbS₂, rev-vdW-DF2) relaxed the minima and paths, which the learned potential PET-MAD-S 1.6 proposed, and the other functionals are single points at its structures. The barriers are unchecked, as we found no measured one for a metal's passage through a known opening. Against related measurements, mostly on supported sheets or bulk crystals, r²SCAN+rVV10 missed two of our marks. Taking a top under the free atom's energy plus 0.3 eV as passable, it gave 4 of 5 reported outcomes (3 of them inferred with DFT's help), but not the only one that was blocked, Au at bilayer silica. For K on graphene it gave a binding 46% (0.46 eV) stronger, and a height just over 7% lower, than those on graphite, against marks of 25% and 7%. It met our marks on 6 bond lengths in graphene's holes (1.2% off on average; 4 are EXAFS fits of N-doped carbon powders) and on adatoms' sites and magnetism (5 of 6 right, but not Co's site). The search can miss a lower path or minimum. A second one, with other random starts and twice the effort, moved 5 of 58 random cases' barriers by over 0.1 eV: one down by 0.4 eV (53%), and four up by 8 to 14%. Another learned potential led DFT to a barrier over 0.1 eV lower in 2 of 27 (by 4 to 5%), and to such a deeper minimum in 1 of 28 (by 7% of its binding). Cells about twice as large moved 10 barriers by 0.05 eV on average (1.5% of their mean, but 45% of the smallest), and their binding energies by up to 7%, though the cases that depend most on the k-mesh weren't among them. In 4 cases VASP, on the same structures, differed by up to 0.02 eV in the barrier (at most 8%) and up to 0.13 eV in the binding energy (29% of that one)."], "members": [{"member": "no defect", "note": "In r²SCAN+rVV10 the cell's moment is 2 μB at the upper landing and 0 at the top, so the barrier assumes that the spin changes freely on the way. The finer k-mesh moved r²SCAN+rVV10's barrier from 5.79 to 6.22 eV, so it probably depends on the cell's size too. On that mesh the guest leaves a band partly filled, which at this coverage costs an energy that a lone atom wouldn't pay.", "r²SCAN+rVV10": 6.22, "HSE06+rVV10": 6.19, "rev-vdW-DF2": 5.64, "RPBE": 5.53}, {"member": "one S vacancy in the upper face", "note": "In r²SCAN+rVV10 the cell's moment is 2 μB at the upper landing and 0 at the top, so the barrier assumes that the spin changes freely on the way. The highest band stopped early, with forces of up to 0.06 eV/Å, though its top had settled.", "r²SCAN+rVV10": 3.51, "HSE06+rVV10": 3.63, "rev-vdW-DF2": 3.11, "RPBE": 3.26}, {"member": "two S vacancies, one in each face and as close as they can be", "note": "In r²SCAN+rVV10 the cell's moment is 2 μB at the upper landing and 0 at the top, so the barrier assumes that the spin changes freely on the way.", "r²SCAN+rVV10": 2.11, "HSE06+rVV10": 2.18, "rev-vdW-DF2": 1.84, "RPBE": 1.91}], "agreement": {"margin": 0.1, "all methods": {"on_each_member's_sign": {"agree": 3, "disagree": 0}, "on_each_pair's_order": {"agree": 3, "disagree": 0}}, "HSE06+rVV10 against r²SCAN+rVV10": {"on_each_member's_sign": {"agree": 3, "disagree": 0}, "on_each_pair's_order": {"agree": 3, "disagree": 0}, "mean_difference": 0.0533, "mean_absolute_difference_as_percent_of_the_mean_size": 1.9, "mean_absolute_difference_in_changes_between_members_as_percent_of_their_mean_size": 3.6}, "rev-vdW-DF2 against r²SCAN+rVV10": {"on_each_member's_sign": {"agree": 3, "disagree": 0}, "on_each_pair's_order": {"agree": 3, "disagree": 0}, "mean_difference": -0.417, "mean_absolute_difference_as_percent_of_the_mean_size": 10.6, "mean_absolute_difference_in_changes_between_members_as_percent_of_their_mean_size": 7.5}, "RPBE against r²SCAN+rVV10": {"on_each_member's_sign": {"agree": 3, "disagree": 0}, "on_each_pair's_order": {"agree": 3, "disagree": 0}, "mean_difference": -0.38, "mean_absolute_difference_as_percent_of_the_mean_size": 9.6, "mean_absolute_difference_in_changes_between_members_as_percent_of_their_mean_size": 11.9}}}, {"quantity": "the atom's binding energy in the deepest minimum that was found at the opening with the sheet's atoms in their places, from the free atom (positive where it binds), in eV", "methods_and_checks": ["Plane-wave PAW DFT in our DFT code, on a neutral, free-standing sheet. r²SCAN+rVV10 (in TaS₂ and NbS₂, rev-vdW-DF2) relaxed the minima and paths, which the learned potential PET-MAD-S 1.6 proposed, and the other functionals are single points at its structures. The barriers are unchecked, as we found no measured one for a metal's passage through a known opening. Against related measurements, mostly on supported sheets or bulk crystals, r²SCAN+rVV10 missed two of our marks. Taking a top under the free atom's energy plus 0.3 eV as passable, it gave 4 of 5 reported outcomes (3 of them inferred with DFT's help), but not the only one that was blocked, Au at bilayer silica. For K on graphene it gave a binding 46% (0.46 eV) stronger, and a height just over 7% lower, than those on graphite, against marks of 25% and 7%. It met our marks on 6 bond lengths in graphene's holes (1.2% off on average; 4 are EXAFS fits of N-doped carbon powders) and on adatoms' sites and magnetism (5 of 6 right, but not Co's site). The search can miss a lower path or minimum. A second one, with other random starts and twice the effort, moved 5 of 58 random cases' barriers by over 0.1 eV: one down by 0.4 eV (53%), and four up by 8 to 14%. Another learned potential led DFT to a barrier over 0.1 eV lower in 2 of 27 (by 4 to 5%), and to such a deeper minimum in 1 of 28 (by 7% of its binding). Cells about twice as large moved 10 barriers by 0.05 eV on average (1.5% of their mean, but 45% of the smallest), and their binding energies by up to 7%, though the cases that depend most on the k-mesh weren't among them. In 4 cases VASP, on the same structures, differed by up to 0.02 eV in the barrier (at most 8%) and up to 0.13 eV in the binding energy (29% of that one)."], "members": [{"member": "no defect", "note": "The finer k-mesh moved r²SCAN+rVV10's barrier from 5.79 to 6.22 eV, so it probably depends on the cell's size too. On that mesh the guest leaves a band partly filled, which at this coverage costs an energy that a lone atom wouldn't pay.", "r²SCAN+rVV10": 3.67, "HSE06+rVV10": 3.33, "rev-vdW-DF2": 3.39, "RPBE": 2.9}, {"member": "one S vacancy in the upper face", "note": "The highest band stopped early, with forces of up to 0.06 eV/Å, though its top had settled.", "r²SCAN+rVV10": 3.57, "HSE06+rVV10": 3.41, "rev-vdW-DF2": 3.12, "RPBE": 2.73}, {"member": "two S vacancies, one in each face and as close as they can be", "r²SCAN+rVV10": 3.41, "HSE06+rVV10": 3.25, "rev-vdW-DF2": 2.97, "RPBE": 2.59}], "agreement": {"margin": 0.1, "all methods": {"on_each_member's_sign": {"agree": 3, "disagree": 0}, "on_each_pair's_order": {"agree": 1, "disagree": 0}}, "HSE06+rVV10 against r²SCAN+rVV10": {"on_each_member's_sign": {"agree": 3, "disagree": 0}, "on_each_pair's_order": {"agree": 1, "disagree": 0}, "mean_difference": -0.22, "mean_absolute_difference_as_percent_of_the_mean_size": 6.2, "mean_absolute_difference_in_changes_between_members_as_percent_of_their_mean_size": 69.2}, "rev-vdW-DF2 against r²SCAN+rVV10": {"on_each_member's_sign": {"agree": 3, "disagree": 0}, "on_each_pair's_order": {"disagree": 0, "too_close_to_tell": 1}, "mean_difference": -0.39, "mean_absolute_difference_as_percent_of_the_mean_size": 11.0, "mean_absolute_difference_in_changes_between_members_as_percent_of_their_mean_size": 65.4}, "RPBE against r²SCAN+rVV10": {"on_each_member's_sign": {"agree": 3, "disagree": 0}, "on_each_pair's_order": {"disagree": 0, "too_close_to_tell": 1}, "mean_difference": -0.81, "mean_absolute_difference_as_percent_of_the_mean_size": 22.8, "mean_absolute_difference_in_changes_between_members_as_percent_of_their_mean_size": 26.9}}}]}